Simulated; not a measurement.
{"formula": "Zr4FeCo3", "space_group": "I4/mmm", "property": "plasma frequency and Fermi velocity", "method": {"name": "r²SCAN", "program": "The DFT code and BoltzTraP2 26.3.1", "known_error": "In our tests on 28 metals, its plasma frequencies missed the measured ones by 13% in the median and were mostly too high, most of all in the magnets Fe and FeSn, at 1.7 and 2.6 times the measured."}, "notes": ["BoltzTraP2 interpolated the bands from 2326 irreducible k-points. The sums over the Fermi surface are at 300 K, without spin–orbit coupling. The plasma frequency is Drude's, unscreened. All electrons are taken to have one mean free path λ, which isn't calculated. Correlations that make electrons heavier are left out.", "These are the figures of the magnetic order that is given, and can change much with that order.", "The remaining notes are on the crystal's structure and ground state.", "r²SCAN puts the magnetic metals Cr, Fe and Co too low in energy beside many of their compounds, so one that has been made can seem unstable, most of all where that element is among its competing phases.", "r²SCAN can give a metal moments that are too large, or that the real one lacks, and can choose the wrong order."], "values": {"plasma_frequency_eV": 4.33, "rms_fermi_velocity_1e5_m_per_s": 4.7, "resistivity_times_mean_free_path_1e-16_ohm_m2": 13.1, "lowest_plasma_frequency_eV": 4.26, "highest_plasma_frequency_eV": 4.49, "resistivity_times_mean_free_path_along_best_axis_1e-16_ohm_m2": 12.8, "resistivity_times_mean_free_path_along_worst_axis_1e-16_ohm_m2": 13.3, "spin_polarisation_of_current_percent": 47}, "structure": {"cell": {"a": 4.533, "c": 12.812}, "sites": [["Zr", "8g", 0, 0.5, 0.1243], ["Fe", "2a", 0, 0, 0], ["Co", "2b", 0, 0, 0.5], ["Co", "4e", 0, 0, 0.2509]], "relaxed_in": "r²SCAN", "starting_structure": "a calculated one from the Alexandria database"}, "ground_state": {"method": "r²SCAN", "program": "dft", "energy_above_hull_meV_per_atom": 21, "magnetic_order": "ferromagnetic"}, "notes_on_the_results": {"notes": ["The plasma frequency is 4.26 eV in the ab plane and 4.49 along c, with a root mean square of 4.33.", "The resistivity times λ is 13.3 × 10⁻¹⁶ Ω m² in the ab plane and 12.8 along c, with a harmonic mean of 13.1.", "The mean plasma frequency is 3.71 eV for the majority spin and 2.24 eV for the minority spin, which add in squares. In these sums the two spins have 0.42 and 0.12 states per eV and atom, with root-mean-square velocities of 4.56 and 5.14 × 10⁵ m/s. With one relaxation time, the current's spin polarisation is 47%, in favour of the majority spin."]}, "run_times": {"this_property": ["r²SCAN single point with band energies, 13 runs (8 atoms, 800 k-points, spin-polarised): from 14 s (bands at 65 k-points) to 37 s (bands at 582 k-points) on 16 vCPUs (AMD EPYC), summing to 5.9 min.", "BoltzTraP2, band interpolation and Boltzmann transport, 5 runs (8 atoms, 12 bands): from 8 s (338 irreducible k-points) to 48 s (2,326 irreducible k-points) on 4 vCPUs (AMD EPYC), summing to 86 s.", "Together these used 1.7 vCPU-hours."]}}